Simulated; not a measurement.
{"formula": "MgRhSb", "space_group": "F-43m", "property": "relaxed structure and formation energy", "method": {"name": "r²SCAN", "program": "dft", "known_error": "On compounds other than oxides and halides in our tests, it missed measured formation enthalpies by 0.06 eV per atom and volumes by 1.6% on average. Its competing phases and elements may have used any of our builds. Put on one zero, their energies agreed within 0.13 meV per atom in nine of ten, but about one magnetic run in fifty ended in another state."}, "notes": ["A learned potential took the relaxation's first steps, and DFT finished it. No distortion of lower symmetry was looked for, except any that an order of spins or orbitals brings, so the crystal may be unstable against one.", "The values with spin–orbit coupling rest on a further run, with no atom moved. All the others leave it out.", "The hull is built from a list of measured and predicted phases of these elements, in the same method. Most of those were relaxed by a learned potential and then loosely by DFT, which in a few left the potential's cell as it was.", "In our tests the cohesive energies of 22 transition metals missed by 0.4 eV per atom on average, and a compound carries its elements' errors in proportion.", "The states at the Fermi level are averaged over about 0.1 eV.", "The formation energy is relative to hcp Mg, fcc Rh and rhombohedral Sb.", "Our list of phases has no other structure of this formula, so none was compared."], "structure": {"cell": {"a": 6.201}, "sites": [["Mg", "4a", 0, 0, 0], ["Rh", "4c", 0.25, 0.25, 0.25], ["Sb", "4b", 0.5, 0.5, 0.5]], "relaxed_in": "r²SCAN", "before_relaxation": {"source": "a calculated one, made by putting other elements into a structure from the Materials Project or the Crystallography Open Database and relaxing it with the learned potential PET-OMat", "space_group": "F-43m", "cell": {"a": 6.25}, "sites": [["Mg", "4a", 0, 0, 0], ["Rh", "4c", 0.25, 0.25, 0.25], ["Sb", "4b", 0.5, 0.5, 0.5]]}}, "values": {"formation_energy_eV_per_atom": -0.575, "energy_above_hull_meV_per_atom": 31, "cohesive_energy_eV_per_atom": 3.81, "band_gap_eV": 0.0, "states_at_fermi_level_per_eV_per_atom": 0.56, "unenhanced_sommerfeld_coefficient_mJ_per_K2_per_mol_of_atoms": 1.31, "density_g_per_cm3": 6.93, "volume_Å3_per_atom": 19.87, "magnetic_order": "none", "formation_energy_with_spin_orbit_eV_per_atom": -0.57, "band_gap_with_spin_orbit_eV": 0.0, "states_at_fermi_level_with_spin_orbit_per_eV_per_atom": 0.56, "dimensions_of_bonding": 3, "is_polar": false, "nearest_neighbours_Å": {"Mg–Rh": 2.69, "Rh–Sb": 2.69}, "neighbours": {"Mg": "4 Rh at 2.69 Å and 6 Sb at 3.10 Å", "Rh": "4 Mg at 2.69 Å and 4 Sb at 2.69 Å", "Sb": "4 Rh at 2.69 Å and 6 Mg at 3.10 Å"}, "lowest_mixture_of_other_formulas": [{"formula": "Mg2Rh3Sb2", "space_group": "R3m", "share_of_atoms": 0.729, "formation_energy_eV_per_atom": -0.64, "structure_is_by_analogy": true}, {"formula": "Mg3Sb2", "space_group": "Ia-3", "share_of_atoms": 0.208, "formation_energy_eV_per_atom": -0.517, "structure_is_from": "the Materials Project"}, {"formula": "RhSb2", "space_group": "P2_1/c", "share_of_atoms": 0.062, "formation_energy_eV_per_atom": -0.505, "structure_is_from": "the Materials Project"}], "energy_above_that_mixture_meV_per_atom": 31}, "notes_on_the_results": {"notes": ["The Mg₃Sb₂ in the mixture lies 21 meV per atom below its usual form, which is in space group P-3m1 (COD 1539534).", "The relaxed crystal is itself among the listed phases, one from OQMD.", "No lower state came from starting with parallel or opposed spins."]}, "run_times": {"relaxation_and_ground_state": ["The learned potential PET-MAD, first guess at the structure, which DFT may not use (3 atoms): 12 s on 4 vCPUs (Intel Xeon).", "r²SCAN single point, 7 runs: from 2 s (3 atoms, 8×8×8 k-mesh, light settings) to 11 s (6 atoms, 256 k-points, spin-polarised, light settings) on 4 vCPUs, summing to 41 s.", "r²SCAN relaxation, 2 runs (3 atoms, 4 steps): 5 s (9×9×9 k-mesh) and 8 s (15×15×15 k-mesh) on 4 vCPUs.", "r²SCAN single point with band energies (3 atoms, 9×9×9 k-mesh, bands at 132 k-points): 17 s on 4 vCPUs (Intel Xeon Platinum 8124M).", "r²SCAN single point with density of states (3 atoms, 13×13×13 k-mesh): 7 s on 4 vCPUs (Intel Xeon 6975P-C).", "r²SCAN+SOC single point with density of states (3 atoms, 13×13×13 k-mesh): 14 s on 4 vCPUs (Intel Xeon 6975P-C).", "Together these used 6.9 vCPU-minutes."]}}